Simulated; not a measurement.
{"material": "amorphous SiO₂/largely crystalline HfO₂ with an oxide layer of 50% V and 50% Zr", "family": "dipole layers between amorphous silica and largely crystalline hafnia", "design": {"dopant": "V", "codopant": "Zr", "share": 50}, "added_cations_1e14_per_cm2": {"V": 3.63, "Zr": 3.63}, "method": "Learned potentials made this structure. NEP89 quenched the two films, and PET-MAD relaxed them, and then, with every mass set to 25 u, melted the middle of the stack at 5000 K, held it at 3200 K for 4.5 ps, cooled it to 1400 K in 9 ps and then to 100 K, and relaxed it. r²SCAN at 500 eV (PAW, Γ point, dipole correction) then relaxed it for up to 12 steps, towards 0.12 eV/Å. Atoms tagged 0 stayed where the potentials put them, and those tagged 2 moved as one body. The undoped stacks' and crystalline oxides' values were calculated beforehand in the DFT code, with the same PAW files. A threshold shift is the vacuum step of a blank, which is the same stack with a layer of HfO₂, less this stack's.", "check_against_measurements": "This method missed its check: for six elements, differences between mean shifts were 0.32 V off, where 0.25 was allowed and predicting no change gives 0.44. That supports a large change's direction, and not its size. The other quantities are unchecked. No measured shift was compared for V. No measured shift was compared for Zr.", "limits": "There is no silicon channel, gate metal or fixed charge, and the layer was put at the interface by hand. The potentials have no explicit long-range electrostatics. PET-MAD's energies favour large dipoles more than r²SCAN's do, so it probably exaggerates differences between layers. The slab's free faces can set its gap. The melt's height is fixed by an assumed volume for each oxide, which the added thickness mostly repeats.", "note": "This is one small glass. Its step scatters from glass to glass by 0.6 to 1.2 V, depending on the layer, so only the mean of many is a prediction. A state's shares are as the DFT code divides it among the atoms, and another division would give other shares.", "zero_of_the_shifts": "The blank only adds HfO₂ to HfO₂, which should shift nothing, yet its vacuum step lies 0.26 ± 0.05 V from that of the stack with no layer, for an unknown cause. So the zero of these shifts is unsure by about that much, and those from the blank were mostly more negative than the measured ones. This layer's mean shift is negative from the blank and positive from the stack with no layer, so the calculation doesn't show which way it moves a threshold.", "threshold_shift_of_all_cells_V": {"mean": -0.211, "standard_error": 0.069, "cells": 127, "mean_from_the_stack_with_no_layer": 0.052}, "r2SCAN": {"vacuum_step_hafnia_less_silica_eV": -0.504, "slab_gap_eV": 2.029, "highest_filled_state_shares": {"O": 0.95, "Si": 0.0, "Hf": 0.05, "V": 0.0, "Zr": 0.0}, "lowest_empty_state_shares": {"O": 0.26, "Si": 0.0, "Hf": 0.02, "V": 0.7, "Zr": 0.02}, "threshold_shift_V": -1.337, "largest_force_left_eV_per_angstrom": 2.168, "dopants": {"V": {"effective_coordination_number": 3.8, "oxygen_bond_angstrom": 1.704, "share_of_its_oxygens_on_Si": 0.13, "share_of_its_oxygens_on_Hf": 0.53}, "Zr": {"effective_coordination_number": 4.81, "oxygen_bond_angstrom": 2.053, "share_of_its_oxygens_on_Si": 0.32, "share_of_its_oxygens_on_Hf": 0.58}}, "Si_O_Si_bridges": 44, "oxygens_on_one_Si": 8, "O_O_bonds": 0}, "structure_from_the_learned_potentials": {"cell_angstrom": [10.5, 10.5, 30.0], "elements": "O Si O Si O O Si Si O Si O Si O O O O Si O O O O Si Si O O O Si O O O O O Si O O O O Si O O O O Si O O Si Si Si O O O Si O O Si O O O O O O Si Si O O O O O Si Si Si Si O Hf O O Hf O O O Hf Hf O O O Hf O Hf O Hf O O Hf O O O O Hf O O O O O Hf Hf O O Hf Hf O O Hf Hf O Hf O O Hf O O O O O O O O Hf O Hf O Hf O O O O O O Hf O O O Hf Hf Hf O O O V O O V O V O O Zr O Zr O V O O Zr O Zr O O O O O", "tags": "00111000011111000101011110011001010101110110101111110011011000000000001111222222211212111121222212111111212122222222212111122221112212121111211111111111111111111111111111", "positions_angstrom": [[10.264, 2.8, 5.628], [2.263, 7.018, 7.172], [4.546, 3.828, 10.702], [8.169, 10.092, 14.842], [6.32, 5.698, 10.056], [3.798, 2.827, 8.417], [10.419, 5.594, 7.668], [8.931, 3.667, 6.137], [3.517, 6.931, 6.169], [6.489, 6.453, 13.515], [4.54, 1.175, 10.26], [3.769, 2.574, 10.022], [6.836, 3.556, 15.457], [4.57, 9.87, 13.496], [2.628, 7.058, 8.753], [5.298, 7.05, 7.993], [6.586, 6.3, 8.585], [7.269, 9.244, 15.875], [7.691, 7.498, 8.65], [9.145, 6.954, 10.877], [1.378, 5.684, 6.989], [1.502, 1.481, 11.733], [5.994, 9.494, 12.798], [10.419, 7.235, 13.205], [9.345, 1.624, 9.645], [4.754, 1.205, 6.476], [3.985, 2.627, 6.813], [6.147, 9.878, 11.206], [2.283, 2.432, 10.635], [5.816, 10.239, 8.446], [1.142, 0.468, 6.258], [6.075, 7.886, 12.893], [9.658, 3.0, 8.698], [2.061, 10.058, 14.848], [2.437, 2.69, 6.264], [4.138, 4.223, 15.666], [10.167, 6.987, 8.444], [9.427, 6.323, 12.379], [4.032, 6.427, 10.837], [7.276, 10.182, 13.471], [7.506, 3.908, 5.35], [4.08, 9.016, 9.998], [5.208, 10.258, 9.978], [3.308, 9.922, 7.568], [0.568, 2.42, 12.65], [5.055, 7.336, 6.406], [10.298, 0.159, 9.629], [9.112, 7.734, 9.465], [10.038, 4.803, 12.281], [9.676, 9.612, 14.627], [9.292, 9.348, 9.632], [5.16, 5.244, 11.116], [1.452, 8.335, 6.664], [1.031, 9.946, 8.665], [3.749, 7.515, 9.755], [2.612, 0.633, 12.506], [5.306, 8.948, 6.182], [0.579, 0.362, 11.013], [8.02, 6.161, 13.168], [5.923, 6.235, 5.54], [10.247, 4.506, 8.85], [1.723, 9.815, 7.243], [6.281, 4.722, 6.112], [6.855, 5.044, 7.601], [4.933, 3.802, 6.184], [8.547, 2.899, 7.519], [9.44, 5.187, 6.446], [0.447, 2.175, 8.113], [0.943, 2.064, 6.543], [4.836, 10.209, 7.141], [2.913, 9.853, 13.453], [0.107, 3.77, 13.413], [4.418, 6.585, 16.988], [0.399, 9.466, 19.213], [0.614, 6.498, 24.586], [0.608, 8.939, 24.648], [9.363, 2.551, 24.225], [2.359, 6.547, 22.628], [4.109, 6.496, 24.585], [2.36, 1.299, 22.644], [2.359, 7.793, 24.217], [2.609, 4.368, 19.95], [3.996, 9.2, 16.73], [9.36, 9.272, 22.835], [7.764, 7.745, 20.449], [5.862, 2.551, 24.225], [4.025, 0.201, 21.007], [5.634, 1.463, 20.648], [0.424, 7.936, 20.606], [2.53, 7.379, 20.69], [5.857, 6.551, 22.627], [8.221, 1.16, 15.372], [0.612, 5.134, 23.109], [2.36, 4.017, 22.828], [7.611, 8.94, 24.65], [0.611, 3.696, 24.644], [5.497, 1.26, 15.874], [9.36, 7.795, 24.218], [7.117, 2.669, 20.259], [6.194, 8.12, 18.405], [1.124, 9.167, 17.056], [2.157, 3.923, 17.962], [3.873, 2.705, 20.288], [9.597, 6.348, 20.46], [4.11, 10.386, 23.126], [0.767, 0.005, 20.975], [9.363, 6.547, 22.631], [0.291, 3.03, 18.228], [7.612, 10.387, 23.128], [5.862, 4.022, 22.83], [7.612, 1.254, 24.603], [2.361, 2.549, 24.226], [0.61, 10.386, 23.126], [9.364, 4.017, 22.826], [7.614, 5.134, 23.107], [0.614, 1.252, 24.602], [4.109, 8.938, 24.646], [5.723, 5.063, 16.751], [4.112, 1.252, 24.601], [7.158, 0.026, 21.001], [4.01, 5.428, 21.002], [9.548, 4.544, 19.249], [1.191, 2.91, 20.144], [5.862, 9.276, 22.838], [7.614, 3.696, 24.64], [5.861, 1.303, 22.644], [5.86, 7.794, 24.217], [4.438, 7.953, 20.677], [7.418, 9.426, 19.412], [9.081, 9.964, 18.65], [4.11, 5.133, 23.109], [2.36, 9.272, 22.835], [7.658, 5.298, 20.883], [9.361, 1.298, 22.645], [0.928, 5.42, 20.958], [7.609, 6.499, 24.581], [0.685, 2.125, 16.445], [2.309, 1.198, 20.461], [3.588, 1.396, 17.766], [9.641, 7.103, 15.831], [4.11, 3.694, 24.642], [7.568, 4.115, 19.133], [2.726, 7.847, 17.527], [5.905, 6.707, 20.427], [4.862, 2.579, 13.345], [6.004, 0.498, 18.712], [1.889, 6.806, 15.895], [9.436, 6.124, 17.111], [2.526, 6.322, 18.973], [2.237, 8.445, 13.111], [4.534, 2.565, 14.892], [9.395, 3.472, 14.491], [8.332, 2.819, 15.72], [1.19, 0.894, 18.626], [1.343, 4.373, 14.259], [2.067, 4.81, 16.021], [3.032, 1.886, 15.107], [1.95, 0.651, 16.61], [5.773, 3.139, 17.794], [5.242, 1.516, 17.534], [6.158, 6.46, 15.11], [7.789, 5.474, 17.166], [5.683, 8.227, 16.528], [2.425, 8.898, 19.249], [0.724, 8.297, 14.666], [9.784, 7.122, 18.486], [5.92, 5.366, 18.862], [8.687, 2.889, 17.445], [5.613, 5.354, 12.642], [0.102, 4.81, 16.847]]}, "structure_after_r2SCAN": {"cell_angstrom": [10.5, 10.5, 30.0], "elements": "O Si O Si O O Si Si O Si O Si O O O O Si O O O O Si Si O O O Si O O O O O Si O O O O Si O O O O Si O O Si Si Si O O O Si O O Si O O O O O O Si Si O O O O O Si Si Si Si O Hf O O Hf O O O Hf Hf O O O Hf O Hf O Hf O O Hf O O O O Hf O O O O O Hf Hf O O Hf Hf O O Hf Hf O Hf O O Hf O O O O O O O O Hf O Hf O Hf O O O O O O Hf O O O Hf Hf Hf O O O V O O V O V O O Zr O Zr O V O O Zr O Zr O O O O O", "tags": "00111000011111000101011110011001010101110110101111110011011000000000001111222222211212111121222212111111212122222222212111122221112212121111211111111111111111111111111111", "positions_angstrom": [[10.264, 2.8, 5.628], [2.263, 7.018, 7.172], [4.55, 3.759, 10.676], [8.291, 9.836, 14.523], [6.372, 5.629, 10.041], [3.798, 2.827, 8.417], [10.419, 5.594, 7.668], [8.931, 3.667, 6.137], [3.517, 6.931, 6.169], [6.782, 6.141, 13.216], [4.682, 1.145, 10.233], [3.85, 2.496, 9.986], [7.096, 3.227, 15.037], [4.632, 9.174, 12.936], [2.628, 7.058, 8.753], [5.298, 7.05, 7.993], [6.586, 6.3, 8.585], [7.444, 9.041, 15.642], [7.691, 7.498, 8.65], [9.157, 6.773, 10.751], [1.378, 5.684, 6.989], [1.626, 1.276, 11.543], [6.211, 9.152, 12.438], [10.665, 6.8, 12.818], [9.352, 1.589, 9.624], [4.754, 1.205, 6.476], [3.985, 2.627, 6.813], [6.328, 9.68, 10.931], [2.336, 2.294, 10.518], [5.816, 10.239, 8.446], [1.142, 0.468, 6.258], [6.678, 7.619, 12.588], [9.658, 3.0, 8.698], [2.197, 9.315, 14.017], [2.437, 2.69, 6.264], [4.405, 3.726, 15.154], [10.167, 6.987, 8.444], [9.594, 5.904, 12.045], [4.0, 6.317, 10.773], [7.306, 9.992, 13.249], [7.506, 3.908, 5.35], [4.068, 9.012, 9.995], [5.178, 10.155, 9.916], [3.308, 9.922, 7.568], [0.849, 2.113, 12.644], [5.055, 7.336, 6.406], [10.263, 0.107, 9.599], [9.099, 7.689, 9.431], [10.335, 4.44, 11.904], [9.73, 9.214, 14.24], [9.287, 9.286, 9.637], [5.114, 5.215, 11.004], [1.452, 8.335, 6.664], [1.031, 9.946, 8.665], [3.229, 7.644, 10.205], [2.797, 0.326, 12.057], [5.306, 8.948, 6.182], [0.534, 0.244, 10.991], [8.242, 5.537, 12.881], [5.923, 6.235, 5.54], [10.247, 4.506, 8.85], [1.723, 9.815, 7.243], [6.281, 4.722, 6.112], [6.855, 5.044, 7.601], [4.933, 3.802, 6.184], [8.547, 2.899, 7.519], [9.44, 5.187, 6.446], [0.447, 2.175, 8.113], [0.943, 2.064, 6.543], [4.836, 10.209, 7.141], [3.045, 9.346, 12.624], [0.422, 3.571, 13.16], [4.46, 6.08, 16.349], [0.646, 9.274, 18.706], [0.928, 6.218, 24.041], [0.923, 8.66, 24.103], [9.678, 2.272, 23.68], [2.674, 6.267, 22.082], [4.424, 6.217, 24.039], [2.675, 1.02, 22.098], [2.674, 7.513, 23.671], [2.932, 4.095, 19.444], [4.216, 8.821, 16.156], [9.675, 8.992, 22.289], [8.034, 7.424, 19.88], [6.177, 2.272, 23.68], [4.349, -0.092, 20.456], [5.952, 1.181, 20.112], [0.647, 7.697, 20.05], [2.731, 7.153, 20.196], [6.172, 6.271, 22.082], [8.57, 0.9, 14.939], [0.927, 4.854, 22.564], [2.675, 3.738, 22.283], [7.926, 8.66, 24.104], [0.926, 3.416, 24.099], [5.789, 0.886, 15.342], [9.675, 7.516, 23.673], [7.474, 2.323, 19.713], [6.31, 7.732, 17.958], [1.343, 8.917, 16.513], [2.523, 3.613, 17.456], [4.191, 2.402, 19.728], [9.874, 6.08, 19.942], [4.425, 10.106, 22.58], [1.076, -0.232, 20.424], [9.678, 6.268, 22.086], [0.633, 2.717, 17.721], [7.927, 10.108, 22.583], [6.177, 3.742, 22.285], [7.927, 0.974, 24.057], [2.676, 2.27, 23.681], [0.925, 10.106, 22.581], [9.679, 3.738, 22.281], [7.929, 4.854, 22.562], [0.929, 0.973, 24.057], [4.424, 8.658, 24.101], [5.93, 4.65, 16.289], [4.427, 0.972, 24.056], [7.457, -0.297, 20.441], [4.36, 5.093, 20.451], [9.869, 4.244, 18.738], [1.518, 2.619, 19.609], [6.177, 8.996, 22.293], [7.929, 3.417, 24.095], [6.176, 1.024, 22.098], [6.175, 7.514, 23.671], [4.656, 7.644, 20.196], [7.659, 9.096, 18.87], [9.322, 9.666, 18.133], [4.425, 4.854, 22.564], [2.674, 8.993, 22.29], [7.936, 5.003, 20.341], [9.676, 1.019, 22.1], [1.256, 5.19, 20.399], [7.924, 6.22, 24.035], [0.996, 1.795, 15.863], [2.654, 0.894, 19.898], [3.798, 0.949, 17.184], [9.728, 6.73, 15.347], [4.425, 3.415, 24.097], [7.873, 3.83, 18.674], [2.923, 7.591, 17.029], [6.114, 6.409, 19.898], [5.229, 2.141, 12.856], [6.246, 0.149, 18.189], [2.021, 6.604, 15.42], [9.703, 5.702, 16.651], [2.788, 6.059, 18.424], [2.333, 8.146, 11.612], [4.778, 2.092, 14.364], [9.683, 3.382, 14.227], [8.615, 2.56, 15.322], [1.461, 0.64, 18.028], [1.698, 4.24, 13.871], [2.507, 4.645, 15.628], [3.32, 1.282, 14.5], [2.166, 0.282, 15.962], [5.936, 2.735, 17.326], [5.46, 1.12, 17.005], [6.51, 6.163, 14.822], [8.09, 5.016, 16.719], [5.91, 7.855, 16.074], [2.666, 8.668, 18.72], [0.678, 7.859, 14.336], [10.028, 6.776, 17.945], [6.153, 5.022, 18.316], [9.007, 2.518, 17.012], [5.613, 5.237, 12.538], [0.491, 4.524, 16.386]]}, "run_times": ["melt and quench of 2 cells with the learned potential PET-MAD, 64 runs (170 atoms): 2,926 to 6,431 s each on 4 vCPUs (AMD EPYC, Intel Xeon).", "r²SCAN relaxation, 128 runs (170 atoms): 110 to 1,240 s each on 16 vCPUs (AMD EPYC, Intel Xeon).", "HSE06 single point, 3 runs (170 atoms): 637 to 2,384 s each on 16 vCPUs (AMD EPYC, Intel Xeon)."]}